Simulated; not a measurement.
{"material": "amorphous Ge₂₇S₇₃", "nominal_atomic_percent": {"Ge": 27.0, "S": 73.0}, "how_its_cells_were_made": "A learned potential (a NEP) cooled 6 melts of about 100 atoms (starting temperature 1200 K) at 0.7 K/ps, under 0.3 GPa, and another, PET-MAD, annealed them. VASP, in r²SCAN+rVV10 without spin, then relaxed each glass's atoms and volume at 0 K. The melts were cooled under a load, which was chosen to bring six trial glasses near their measured densities. So fast a quench leaves more disorder than a real glass has, and the composition may really crystallise or unmix.", "cell": "Number 2 of 6. One cell's values scatter about the glass's.", "atoms_in_the_cell": {"Ge": 27, "S": 73}, "structure": {"method": "A learned potential's quench, last relaxed in r²SCAN+rVV10 by our DFT code.", "cubic_cell_side_angstrom": 14.184, "positions_angstrom": {"Ge": [[11.09, 4.65, 11.74], [2.65, 0.43, 13.32], [12.97, 7.48, 11.08], [11.39, 8.5, 6.48], [9.76, 12.15, 2.41], [4.61, 2.37, 11.13], [5.75, 7.47, 11.81], [6.99, 8.77, 0.77], [7.8, 2.59, 2.27], [5.07, 2.15, 0.3], [13.27, 5.68, 5.43], [10.09, 9.97, 14.05], [7.28, 10.6, 12.11], [3.88, 5.74, 10.4], [11.06, 0.41, 11.22], [11.58, 5.72, 8.55], [4.09, 6.74, 6.89], [9.63, 1.97, 13.28], [4.72, 9.53, 6.64], [8.85, 12.43, 9.82], [1.23, 1.01, 3.87], [12.07, 11.55, 4.81], [8.73, 11.96, 6.83], [4.78, 2.37, 7.5], [1.79, 3.15, 5.73], [0.1, 9.86, 12.14], [7.19, 10.06, 3.96]], "S": [[2.3, 13.21, 4.05], [10.91, 12.44, 10.77], [2.66, 2.97, 7.77], [11.55, 0.86, 13.36], [1.87, 11.11, 11.58], [7.3, 12.69, 11.42], [11.29, 13.66, 4.98], [13.43, 7.83, 6.0], [3.57, 7.2, 12.05], [3.52, 13.72, 7.62], [5.9, 8.67, 2.72], [8.35, 1.08, 0.71], [0.08, 1.7, 5.63], [6.29, 10.67, 14.1], [12.45, 5.57, 3.29], [4.86, 0.44, 6.34], [6.11, 5.78, 10.36], [9.25, 9.54, 12.05], [6.83, 6.95, 13.69], [0.55, 13.84, 13.04], [14.13, 1.11, 1.99], [1.26, 5.31, 5.48], [13.41, 10.79, 14.0], [8.55, 10.57, 8.68], [10.22, 4.36, 9.7], [4.62, 5.07, 5.48], [11.94, 4.46, 6.75], [13.64, 4.34, 2.22], [5.78, 3.46, 1.95], [2.92, 3.79, 10.92], [11.58, 10.71, 6.85], [9.36, 4.17, 2.59], [2.88, 2.53, 3.9], [4.5, 12.28, 8.74], [10.48, 7.66, 8.34], [5.51, 14.12, 0.49], [0.78, 12.84, 11.25], [6.09, 2.98, 12.68], [8.95, 4.37, 4.61], [3.7, 0.36, 11.37], [13.38, 2.91, 10.06], [9.11, 8.71, 1.44], [10.88, 10.47, 3.31], [10.01, 7.83, 4.82], [9.22, 2.45, 5.23], [5.93, 2.03, 9.38], [9.09, 1.49, 11.16], [12.75, 9.62, 10.51], [3.62, 13.27, 0.62], [1.22, 12.05, 5.32], [12.78, 0.9, 9.89], [5.84, 11.05, 5.5], [3.52, 10.58, 8.22], [14.1, 11.03, 4.07], [2.87, 2.41, 0.15], [5.99, 4.06, 6.63], [8.33, 8.79, 5.48], [12.17, 9.21, 0.22], [7.64, 12.07, 3.08], [2.72, 6.44, 8.61], [9.72, 4.17, 13.45], [10.83, 14.03, 3.01], [6.06, 9.38, 10.72], [12.67, 2.43, 2.43], [11.15, 6.82, 12.17], [0.49, 7.69, 12.48], [13.58, 6.13, 9.43], [3.16, 8.31, 5.59], [8.77, 13.88, 8.18], [9.9, 12.15, 0.2], [5.91, 7.85, 7.53], [13.11, 3.61, 11.93], [7.62, 1.53, 4.27]]}}, "density": {"method": "The volume that VASP's r²SCAN+rVV10 gave after the learned potential's quench.", "known_error": "It was about 4% under the measured density in 32 chalcogenide glasses and films.", "g_per_cm3": 2.5}, "thermal_conductivity": {"method": "Calculated by the harmonic theory of Allen and Feldman, in r²SCAN+rVV10 without spin, by our plane-wave PAW DFT code. That relaxed the cell's atoms again at its volume, to 0.003 eV/Å, and found its force constants by perturbation theory, at 300 eV and Γ. They were interpolated to 4×4×4 wavevectors, with the long-ranged forces of the Born charges. A mode's diffusivity sums its couplings to the others by the heat flux, and we gave that sum's delta function a Gaussian's standard deviation of 0.63 meV, which is four spacings of the lower half of the modes. The modes have Bose–Einstein statistics, and the structure is frozen at every temperature. Anharmonicity, the long free paths of sound waves, any electrons' heat and a film's interfaces are left out.", "known_error": "It usually reads low, and it failed its check on changes. For about 35 chalcogenide glasses and films at room temperature, it gave a median of about 0.75 of the measured value, and 0.6 to 1.15 for eight in ten. Most bulk selenides read about 0.7, as did Ge₂Sb₂Te₅, the best-measured film, while one laboratory's films and two Te-rich glasses mostly read high. It followed the changes among bulk Ge–Ga–Se glasses, but among like tellurides it did worse than assuming none. Other temperatures are unchecked, and many such glasses soften or crystallise below 600 K.", "at_300_k_w_per_m_k": 0.184, "along_x_y_and_z_at_300_k_w_per_m_k": [0.151, 0.227, 0.174], "by_temperature_w_per_m_k": {"100 K": 0.147, "150 K": 0.164, "200 K": 0.174, "250 K": 0.18, "300 K": 0.184, "400 K": 0.188, "500 K": 0.19, "600 K": 0.191}}, "dielectric_response": {"method": "Perturbation theory in r²SCAN+rVV10 by our DFT code, on one shifted k-point, with the ions' part from the harmonic modes at Γ. One soft mode can dominate that part in a cell.", "known_error": "These weren't checked against measurements, and defect levels in a quenched cell's gap can inflate them. In 99 chalcogenide cells the electronic constant was a median 6% above that of a method in VASP, and the static one 9%.", "electronic_dielectric_constant": 4.31, "static_dielectric_constant": 5.73, "mean_born_charges_e": {"Ge": 2.43, "S": -0.9}}, "run_times": ["r²SCAN+rVV10 relaxation, perturbation theory with a field and Allen–Feldman sums in our DFT code (100 atoms): 553 s on 16 vCPUs (AMD EPYC)."]}